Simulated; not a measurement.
{"formula": "KLi2SbCl6", "space_group": "R-3", "property": "orbital make-up of the electronic states", "method": {"name": "r²SCAN+rVV10, with Löwdin's projections of the states", "program": "our DFT code", "known_error": "In our tests on 61 crystals, our DFT code and VASP agreed within 0.05 eV on a centre and 1 point on a share nine times in ten, but another choice of orbitals often changes a share by 10 to 60% of itself, and typically moves a centre by 0.1 eV, or by 0.3 for an early metal's d and 0.7 for a metal's p."}, "notes": ["Our DFT code projects the states on free atoms' orbitals, made orthogonal by Löwdin's method, and our own script averages over energy, so counts and shares are approximate.", "A shell's centre is the mean energy of the middle 80% of its filled states, over all its element's atoms, and its marks are the means around their 10% and 90% points. Its count includes its share of the bonds, so a formally empty shell has one too.", "Energies are from the valence-band top, and states are counted down to −17 eV. A shell may have gaps between its marks, so its centre is a mean and needn't be a level. Weight in a distant band can pull a mark far out, and the centre too.", "The shares of the highest filled and the lowest empty state are means over any states that are degenerate with them. Those within 0.3 eV can differ, since a flatter band nearby can outweigh that state.", "The rest of the states lies in shells that aren't named, such as most elements' outer s, or in no orbital, as between the atoms. Most metals' empty p shells aren't projected on, so their neighbours' counts and shares take in part of that weight.", "These states are calculated without spin–orbit coupling, which would split Sb 5p.", "The remaining notes are on the crystal's structure and ground state.", "The gap of a halide in r²SCAN+rVV10 is typically 25 to 35% too narrow, by our tests.", "With spin–orbit coupling a gap in r²SCAN+rVV10 is usually too narrow, so it needn't be nearer the real one than the gap without."], "structure": {"cell": {"a": 6.508, "c": 22.186}, "sites": [["K", "3a", 0, 0, 0], ["Li", "6c", 0, 0, 0.1718], ["Sb", "3b", 0, 0, 0.5], ["Cl", "18f", -0.0007, 0.3425, 0.565]], "relaxed_in": "r²SCAN+rVV10", "starting_structure": "a calculated one from the Alexandria database"}, "values": {"filled_shells": {"K 3p": {"electrons_per_atom": 6.0, "centre_eV": -12.32, "lower_mark_eV": -12.4, "upper_mark_eV": -12.3}, "Sb 5s": {"electrons_per_atom": 2.0, "centre_eV": -6.91, "lower_mark_eV": -11.6, "upper_mark_eV": -0.1}, "Sb 5p": {"electrons_per_atom": 1.9, "centre_eV": null, "lower_mark_eV": null, "upper_mark_eV": -3.5}, "Cl 3p": {"electrons_per_atom": 5.6, "centre_eV": -2.32, "lower_mark_eV": -3.9, "upper_mark_eV": -1.3}}, "shares_within_0.3_eV_of_the_valence_band_top_percent": {"Cl 3p": 74, "Sb 5s": 23, "the rest": 2}, "shares_within_0.3_eV_of_the_conduction_band_bottom_percent": {"Sb 5p": 63, "Cl 3p": 26, "the rest": 11}, "shares_of_the_highest_filled_state_percent": {"Cl 3p": 75, "Sb 5s": 23, "the rest": 2}, "shares_of_the_lowest_empty_state_percent": {"Sb 5p": 60, "Cl 3p": 22, "the rest": 17}}, "ground_state": {"method": "r²SCAN+rVV10", "program": "our DFT code", "energy_above_hull_meV_per_atom": 41, "magnetic_order": "none"}, "notes_on_the_results": {"notes": ["Part of Sb 5p lies far down, among the s bands, which pull its lower mark down to −14.6 eV, and can pull its centre too, which comes out at −5.23 eV, so neither is given as a value.", "The highest energy at which K 3p holds most of the states is −12.26 eV, and the next band begins 3.80 eV above that."]}, "run_times": {"this_property": ["Our DFT code, r²SCAN+rVV10 single point with density of states (10 atoms, 5×5×5 k-mesh, 10×10×10 k-mesh for the density of states): 11 s on 16 vCPUs (AMD EPYC)."]}}